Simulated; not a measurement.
{"formula": "TiVMnCo", "space_group": "P4mm", "property": "magnetic ground state among collinear orders", "method": {"name": "r²SCAN", "program": "dft", "known_error": "On metals of V to Ni other than oxides and halides in our tests, it told rightly whether a magnet has a net moment or is an antiferromagnet in 82 of 96, made strong magnets' net moments 14% too large on average, and gave moments to 13 of 22 that have no magnetic order. Its competing phases and elements may have used any of our builds. Put on one zero, their energies agreed within 0.13 meV per atom in nine of ten, but about one magnetic run in fifty ended in another state."}, "notes": ["The moments are spins alone, and a site's is that within a sphere whose radius is about 0.4 of its atom's shortest bond.", "The polarisation is averaged over about 0.1 eV.", "Moments that are too large can reverse the polarisation's sign, as they do in iron.", "r²SCAN puts the magnetic metals Cr, Fe and Co too low in energy beside many of their compounds, so one that has been made can seem unstable, most of all where that element is among its competing phases.", "In our tests r²SCAN made most magnetic metals' net moments too large, a few by over half. A weak moment can be several times too large, and even a large one may not be real."], "caution": "Some of these results are doubtful; see the notes after them.", "structure": {"cell": {"a": 2.925, "c": 5.809}, "sites": [["Ti", "1a", 0, 0, 0], ["V", "1a", 0, 0, 0.4907], ["Mn", "1b", 0.5, 0.5, 0.2612], ["Co", "1b", 0.5, 0.5, 0.7416]], "relaxed_in": "r²SCAN", "starting_structure": "a calculated one from the Alexandria database"}, "values": {"magnetic_order": "ferrimagnetic", "kind_of_order_is_decided_in_this_method": true, "net_moment_μB_per_formula_unit": 1.05, "magnetisation_T": 0.25, "site_moments_μB": {"V": 0.42, "Mn": -0.55, "Co": 1.27}, "spin_polarisation_at_fermi_level_percent": 79, "list_of_orders": [{"order": "the ground state's order (spins opposed in all of the Mn–V pairs at 2.46 Å, none of the Co–Co pairs at 2.92 Å, all of the Co–Mn pairs at 3.02 Å and none of the Co–Co pairs at 5.81 Å)", "energy_meV_per_magnetic_atom": 0}, {"order": "spins opposed in all of the Mn–V pairs at 2.46 Å, none of the Co–Co pairs at 2.92 Å, none of the Co–Mn pairs at 3.02 Å and all of the Co–Co pairs at 5.81 Å (0.6 μB on V and 0.7 μB on Mn)", "energy_meV_per_magnetic_atom": 9.2}, {"order": "spins opposed in half of the Co–Co pairs at 2.92 Å and none at 5.81 Å (no moment on V and 0.1 μB on Mn)", "energy_meV_per_magnetic_atom": 33}]}, "ground_state": {"method": "r²SCAN", "program": "dft", "energy_above_hull_meV_per_atom": 112}, "notes_on_the_results": {"notes": ["By their coarse meshes of k-points, the list's energies can be several meV off.", "Spins are opposed in all of the Co–Mn pairs at 2.79 Å and in none of the Co–Co pairs at 2.93 Å.", "This is the lowest state found from 19 collinear starts. The list's distances and energies, per Mn or Co atom, are from rougher runs with fewer k-points, on the structure relaxed from parallel spins. Some spins of a parallel start turned over by themselves, so there is no relaxed parallel state to compare with. The list leaves out further states, from +46 up."]}}